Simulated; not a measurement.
{"formula": "Ba2Zn4Ge3Si", "space_group": "P-4m2", "property": "plasma frequency and Fermi velocity", "method": {"name": "r²SCAN", "program": "The DFT code and BoltzTraP2 26.3.1", "known_error": "In our tests on 28 metals, its plasma frequencies missed the measured ones by 13% in the median and were mostly too high, most of all in the magnets Fe and FeSn, at 1.7 and 2.6 times the measured."}, "notes": ["BoltzTraP2 interpolated the bands from 1560 irreducible k-points. The sums over the Fermi surface are at 300 K, without spin–orbit coupling. The plasma frequency is Drude's, unscreened. All electrons are taken to have one mean free path λ, which isn't calculated. Correlations that make electrons heavier are left out."], "structure": {"cell": {"a": 4.47, "c": 10.661}, "sites": [["Ba", "2g", 0, 0.5, 0.2484], ["Zn", "1a", 0, 0, 0], ["Zn", "1b", 0.5, 0.5, 0], ["Zn", "2g", 0, 0.5, 0.6264], ["Ge", "1c", 0.5, 0.5, 0.5], ["Ge", "2g", 0, 0.5, 0.8696], ["Si", "1d", 0, 0, 0.5]], "relaxed_in": "r²SCAN", "starting_structure": "a calculated one from the Alexandria database"}, "values": {"plasma_frequency_eV": 4.75, "rms_fermi_velocity_1e5_m_per_s": 8.61, "resistivity_times_mean_free_path_1e-16_ohm_m2": 21.1, "lowest_plasma_frequency_eV": 2.0, "highest_plasma_frequency_eV": 5.64, "resistivity_times_mean_free_path_along_best_axis_1e-16_ohm_m2": 15.6, "resistivity_times_mean_free_path_along_worst_axis_1e-16_ohm_m2": 70.1}, "ground_state": {"method": "r²SCAN", "program": "dft", "energy_above_hull_meV_per_atom": 24, "magnetic_order": "none"}, "notes_on_the_results": {"notes": ["The plasma frequency is 5.64 eV in the ab plane and 2.00 along c, with a root mean square of 4.75. On their own k-mesh, these sums have 0.25 states per eV and atom at the Fermi level.", "The resistivity times λ is 15.6 × 10⁻¹⁶ Ω m² in the ab plane and 70.1 along c, with a harmonic mean of 21.1."]}, "run_times": {"this_property": ["r²SCAN single point with band energies (10 atoms, 200 k-points, bands at 50 k-points): 31 s on 4 vCPUs (AMD EPYC).", "r²SCAN single point with band energies, 8 runs (10 atoms, 200 k-points): from 15 s (bands at 105 k-points) to 66 s (bands at 1,560 k-points) on 16 vCPUs (AMD EPYC), summing to 4.5 min.", "BoltzTraP2, band interpolation and Boltzmann transport, 5 runs (10 atoms, 6 bands): from 6 s (50 irreducible k-points) to 20 s (1,560 irreducible k-points) on 4 vCPUs (Intel Xeon), summing to 54 s.", "Together these used 78 vCPU-minutes."]}}